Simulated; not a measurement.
{"formula": "Tl3Ag2PaSe6", "space_group": "C2/m", "property": "electric field gradients and quadrupole couplings", "method": {"name": "r²SCAN+rVV10", "program": "dft", "known_error": "In our tests on 74 crystals, 83 quadrupole couplings of various elements lay typically 10% from the measured ones, and within 25% four times in five, though small ones can be far off."}, "notes": ["The gradients are for atoms at rest. Vzz is the tensor's principal value of largest size. A site's number counts its element's sites in the structure's order.", "Spin–orbit coupling is left out, which can move the gradients at and beside Tl and Pa. In our tests it moved some heavy elements' by next to nothing, and Bi's in Bi₂Se₃ by over half.", "At Tl1, Tl2, Se1 and Se2, a coarser mesh of k-points may change the gradient by up to a quarter, or by 0.04 × 10²¹ V/m² where it is small.", "We haven't compared a gradient at Tl1 and Tl2 with measurement, so the known error doesn't cover it.", "The remaining notes are on the crystal's structure and ground state.", "Few compounds of Pa have been made, so a missing competing phase is likelier than usual."], "caution": "Some of these results are doubtful; see the notes after them.", "values": {"sites": {"Tl1": {"Vzz_1e21_V_per_m2": 14.3, "asymmetry": 0.87}, "Tl2": {"Vzz_1e21_V_per_m2": -9.84, "asymmetry": 0.64}, "Ag": {"Vzz_1e21_V_per_m2": 0.74, "asymmetry": 0.39, "Vzz_axis": "at 74° to its shortest bond (to Se)"}, "Pa": {"Vzz_1e21_V_per_m2": null}, "Se1": {"Vzz_1e21_V_per_m2": -16.2, "asymmetry": 0.95}, "Se2": {"Vzz_1e21_V_per_m2": 19.9, "asymmetry": 0.3}}}, "structure": {"cell": {"a": 7.233, "b": 11.364, "c": 8.212, "beta": 109.51}, "sites": [["Tl", "2a", 0, 0, 0], ["Tl", "4g", 0, 0.3458, 0], ["Ag", "4h", 0, 0.1761, 0.5], ["Pa", "2d", 0, 0.5, 0.5], ["Se", "4i", 0.2189, 0, 0.6815], ["Se", "8j", 0.2161, 0.3303, 0.7212]], "relaxed_in": "r²SCAN+rVV10", "starting_structure": "a calculated one from the Alexandria database"}, "ground_state": {"method": "r²SCAN+rVV10", "program": "dft", "energy_above_hull_meV_per_atom": 32, "magnetic_order": "none"}, "notes_on_the_results": {"notes": ["In 10²¹ V/m², Vzz comes out as −14.5 (asymmetry 0.64) at Pa. That isn't given as a value, since the f shell may be partly filled, and this calculation can't be relied on for which of its orbitals are filled.", "At Ag, a coarser mesh of k-points changes the gradient by 9%.", "By Löwdin's projections, Ag's d orbitals hold 9.75 electrons, and dxy + dx²−y² − (dxz + dyz)/2 − dz² is −0.13, with z along the axis of Vzz. These counts move charge from anions to cations, so they compare only between sites with like neighbours, and to about 0.03 electron. A positive imbalance makes Vzz more positive, but uneven p orbitals, which aren't counted, often outweigh it.", "Where the asymmetry is near 1, Vzz's sign and axis say little."]}, "run_times": {"this_property": ["r²SCAN+rVV10 single point with electric field gradients, 2 runs (12 atoms): 33 s (648 k-points) and 33 s (294 k-points) on 16 vCPUs (Intel Xeon).", "r²SCAN+rVV10 single point (12 atoms, 294 k-points): 61 s on 16 vCPUs (Intel Xeon).", "Together these used 34 vCPU-minutes."]}}